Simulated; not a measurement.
{"formula": "Sr2Mg3Pd4", "space_group": "Cmce", "property": "optical response and colour of a metal", "method": {"name": "r²SCAN", "program": "dft", "known_error": "In our tests on 21 metals, its reflectance near 633 nm missed the measured one by 4 percentage points in the median, but by 19 to 28 in copper, TiN and AuAl₂, and in an earlier test by 38 in VN."}, "notes": ["The spectrum is that of independent particles, without local fields or spin–orbit coupling. The free electrons' damping isn't calculated, but taken as 0.1 eV. The transitions between bands are smeared by 0.1 eV, and their lifetimes, which would smooth peaks and dips, are left out.", "A reflectance is a flat surface's at normal incidence, and the colour is that of its mirror reflection in daylight. They and ε are means over polarisations. The film is free-standing and has that mean ε, and the sunlight is AM1.5G. The sphere is far smaller than the wavelength, and a value for a range is a mean over photon energy.", "The lowest plasmon is taken as the first energy at which ε₁ rises through zero with an ε₂ under 2, or under 5 if that zero is sharp. The strongest peak of energy loss can lie far higher."], "structure": {"cell": {"a": 6.029, "b": 16.591, "c": 7.585}, "sites": [["Sr", "8f", 0, 0.1044, 0.4145], ["Mg", "4a", 0, 0, 0], ["Mg", "8e", 0.25, 0.2712, 0.25], ["Pd", "8e", 0.25, 0.4323, 0.25], ["Pd", "8f", 0, 0.1707, 0.016]], "relaxed_in": "r²SCAN", "starting_structure": "a calculated one from the Alexandria database"}, "values": {"unscreened_plasma_energy_of_free_electrons_eV": 3.09, "least_unscreened_plasma_energy_over_polarisations_eV": 2.92, "polarisation_of_plasmon_and_onset": "along c", "lowest_plasmon_eV": 7.24, "interband_onset_eV": null, "reflectance_percent": {"450 nm": 49, "550 nm": 57, "633 nm": 62, "650 nm": 63}, "permittivity_at_633_nm": {"ε1": -7.8, "ε2": 11}, "interband_ε2": {"0.5 eV": 106, "0.75 eV": 58, "1 eV": 36, "1.25 eV": 26, "1.5 eV": 18, "2 eV": 11, "3 eV": 7.6, "5 eV": 3.7}, "plasmonic_quality_−ε1/ε2_at_633_nm": 0.7, "colour_CIELAB": {"L*": 80, "a*": 1, "b*": 7, "C*": 7}, "sunlight_absorbed_by_an_opaque_piece_percent": 35, "daylight_through_a_10_nm_film_percent": 38, "width_of_hyperbolic_range_eV": 0.0, "absorption_of_a_small_sphere_in_water_um2_per_um3": {"400 to 700 nm": 28, "700 to 1350 nm": 5.3}, "mean_interband_ε2_from_800_to_2500_nm": 44}, "ground_state": {"method": "r²SCAN", "program": "dft", "energy_above_hull_meV_per_atom": 63, "magnetic_order": "none"}, "notes_on_the_results": {"notes": ["The free electrons' plasma energy is 3.09 eV (2.9 along a, 3.1 along b and 3.3 along c). The plasmon is given for light polarised along c, where the crystal conducts best. With the transitions between bands, the lowest plasmon lies at 7.24 eV, where that polarisation's ε₁ rises through zero and ε₂, with the free electrons' part, is 1.8. By axis, the lowest plasmons are: 7.00 eV along a, 7.28 eV along b and 7.24 eV along c.", "For light polarised along c, the ε₂ of the transitions between bands is already over 1 at 0.3 eV, the lowest energy that is looked at, so no onset is given. A clear window, in which it stays under 1 just above the plasmon, is looked for only where the plasmon lies under 5 eV.", "At 633 nm, depending on the polarisation, it reflects 61% along a, 66% along b and 60% along c, a contrast of 6 points.", "The absorption of a small sphere of it in water has no strong, clear peak between 0.5 and 5 eV, but rises to 117 μm² per μm³ by 5 eV. The sphere's plasmon needs ε₁ near −3.5 and a small ε₂.", "From 7.01 eV to 7.28 eV, ε₁ is negative for one polarisation and positive for another. But to count as hyperbolic it has to be larger in size than ε₂ in both, and no such range is 0.05 eV wide. Within that stretch it comes nearest at 7.11 eV, where ε is 0.18 + 1.4i along a, −0.19 + 1.6i along b and −0.17 + 1.7i along c."]}, "run_times": {"this_property": ["r²SCAN single point with independent-particle optics (18 atoms, 160 k-points, 80-point k-mesh for the optics, 291 bands, k·p interpolation between the k-points): 33 s on 16 vCPUs (AMD EPYC)."]}}